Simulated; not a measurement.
{"formula": "La3IrAu", "space_group": "P-1", "property": "electric field gradients and quadrupole couplings", "method": {"name": "r²SCAN", "program": "dft", "known_error": "These runs use's own PAW data, which differ from the ground state's."}, "notes": ["The gradients are for atoms at rest. Vzz is the tensor's principal value of largest size. A coupling is the size of eQVzz/h, for the isotope's tabulated quadrupole moment Q (Stone, IAEA, INDC(NDS)-0833, 2021). A site's number counts its element's sites in the structure's order.", "Spin–orbit coupling is left out, which can move the gradients at and beside Ir and Au. In our tests it moved some heavy elements' by next to nothing, and Bi's in Bi₂Se₃ by over half.", "At La1, La2, La3 and Ir, a coarser mesh of k-points may change the gradient by up to a quarter, or by 0.04 × 10²¹ V/m² where it is small."], "caution": "The crystal's structure or ground state is in some doubt; see the notes after the results.", "values": {"sites": {"La1": {"Vzz_1e21_V_per_m2": -6.82, "asymmetry": 0.8, "isotope": "139La", "quadrupole_coupling_size_MHz": 34.0, "highest_NQR_line_MHz": 6.78}, "La2": {"Vzz_1e21_V_per_m2": 7.78, "asymmetry": 0.31, "isotope": "139La", "quadrupole_coupling_size_MHz": 38.8, "highest_NQR_line_MHz": 8.22}, "La3": {"Vzz_1e21_V_per_m2": -7.92, "asymmetry": 0.54, "isotope": "139La", "quadrupole_coupling_size_MHz": 39.4, "highest_NQR_line_MHz": 8.19}, "Ir": {"Vzz_1e21_V_per_m2": -13.7, "asymmetry": 0.61, "isotope": "191Ir", "quadrupole_coupling_size_MHz": 269, "highest_NQR_line_MHz": 143}, "Au": {"Vzz_1e21_V_per_m2": 15.6, "asymmetry": 0.64, "Vzz_axis": "towards a neighbouring La", "isotope": "197Au", "quadrupole_coupling_size_MHz": 206, "highest_NQR_line_MHz": 110}}}, "structure": {"cell": {"a": 5.771, "b": 7.368, "c": 7.97, "alpha": 69.98, "beta": 79.53, "gamma": 68.02}, "sites": [["La", "2i", 0.0436, 0.1196, 0.167], ["La", "2i", 0.357, 0.2091, 0.6878], ["La", "2i", 0.3625, 0.4563, 0.2269], ["Ir", "2i", 0.4179, 0.8312, 0.9754], ["Au", "2i", 0.1368, 0.6963, 0.5182]], "relaxed_in": "r²SCAN", "starting_structure": "a calculated one from the Alexandria database"}, "ground_state": {"method": "r²SCAN", "program": "dft", "energy_above_hull_meV_per_atom": 61, "magnetic_order": "none"}, "notes_on_the_results": {"notes": ["By Löwdin's projections in the DFT code, Au's d orbitals hold 9.60 electrons, and dxy + dx²−y² − (dxz + dyz)/2 − dz² is +0.01, with z along the axis of Vzz. These counts move charge from anions to cations, so they compare only between sites with like neighbours, and to about 0.03 electron. A positive imbalance makes Vzz more positive, but uneven p orbitals, which aren't counted, often outweigh it.", "The gradient at Au is less sure than the known error says. Those of linear gold(I) were 11 to 38% too small, and those of square-planar gold(III) up to 1.9 mm/s off, most of all where the measured one is near zero.", "The gradient at Ir is less sure than the known error says.", "The remaining notes are on the crystal's structure and ground state.", "Another structure of this formula, one built by analogy with a form of La₃IrSb, in space group Pnma, lies 53 meV per atom below the crystal."]}, "run_times": {"this_property": ["r²SCAN single point with electric field gradients (10 atoms, 1,386 k-points): 1.9 min on 16 vCPUs (Intel Xeon).", "r²SCAN single point with electric field gradients on a coarser k-mesh as a check (10 atoms, 693 k-points): 2.9 min on 16 vCPUs (Intel Xeon).", "r²SCAN single point (10 atoms, 336 k-points): 48 s on 16 vCPUs (Intel Xeon).", "Together these used 89 vCPU-minutes."]}}